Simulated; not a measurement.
{"material": "AuCu₃ on Si(111)", "family": "metallic compounds on silicon and germanium", "design": {"semiconductor": "Si", "face": "(111)", "contact": "AuCu3"}, "name": "AuCu₃ on Si(111)", "semiconductor": "Si", "semiconductor_face": "(111)", "contact": "AuCu3", "contact_structure": "relaxed from COD 9013496", "contact_space_group": "Pm-3m", "spin": "none, so any magnetic order is left out", "terminating_element": null, "segregated_element": null, "method": "Periodic cells of alternating semiconductor and contact, each with two interfaces and its own orientation of the contact, which takes the strain. The learned potential PET-MAD chose each cell's endings and arrangement. Our DFT code then relaxed all but the semiconductor's middle in r²SCAN (PAW, 480 eV). A barrier joins r²SCAN's Fermi level to the bulk's HSE06 band edges through the electrostatic potential in that middle, with spin–orbit coupling in the valence edge. It and the interface energy are means of the cell's two interfaces. The interface energy is against the bulk semiconductor and the strained contact, whose strain energy is the learned potential's, at the chemical potentials given, which are in the middle of any range that is left free, and against the pure element for any added atoms. That with no reservoir has each cell at the potentials that favour it least, of those that the two crystals allow. A relaxation has settled once its forces are under 0.12 eV/Å and the next step promises under 0.03 eV, or once they are under 0.35 eV/Å and two steps have gained under 0.03 eV.", "check_against_measurements": {"summary": "This method failed its comparison with measurements on such contacts. Against published barriers of 12 compound contacts on Si and Ge, half of them sputtered nitrides and most with one reading, it was 0.30 eV off (root mean square). The difference between two contacts was 0.36 eV off, which is worse than the 0.26 eV of predicting none, and had the right sign in only 7 of 18 pairs that differ by 0.2 eV or more. Three of the nitrides, including the worst miss, had an amorphous layer at the interface, which the calculation lacks, but it fails without them too. SiGe and interface energies are unchecked. So these values are this method's, and aren't known to be a real contact's.", "properties": {}}, "notes": ["every interface is clean and at 0 K; the search lets the outer 3 to 4 Å of each crystal mix, which for a reactive metal can take up most or all of the contact, as that may be only 11 Å thick", "the search is short and can miss the lowest arrangement, and the barriers have no image lowering or band bending", "the k-mesh is shifted to leave out the zone's centre, so states at a band's very edge aren't sampled; a negative barrier means that the Fermi level lies in the band, and its size is rough", "VASP supplied the band edges' small steps from the k-mesh to the true extrema, and the spin–orbit shift"], "electron_barrier_eV": 0.8, "hole_barrier_eV": 0.32, "hse06_band_gap_eV": 1.12, "interface_energy_J_per_m2": 0.65, "interface_energy_with_no_reservoir_J_per_m2": 0.66, "values_are": "means over the cells", "cells_without_a_result": 0, "barrier_standard_error_eV": 0.1, "barrier_standard_error_is": "from the 0.14 eV by which such a contact's cells usually scatter", "chemical_potentials_against_the_elements_eV": {"Si": 0.0, "Au": -0.08, "Cu": -0.03}, "cells": [{"contact_face": "(111)", "contact_strains_percent": [-3.6, -3.6], "area_angstrom2": 89.7, "formula": "Au24Cu72Si112", "electron_barrier_eV": 0.81, "hole_barrier_eV": 0.31, "interface_energy_J_per_m2": 0.64, "k_mesh": [4, 4, 1], "largest_force_eV_per_angstrom": 0.032, "relaxation_settled": true, "thickest_mixed_layer_angstrom": 0.0, "contact_atoms": 96, "contact_atoms_over_3.6_angstrom_from_the_semiconductors": 64, "structure_from_the_learned_potential": {"lattice_angstrom": [[-1.923, 9.993, 0.0], [-7.693, -6.662, 0.0], [-2.011, 2.666, 38.35]], "species": ["Cu", "Cu", "Cu", "Cu", "Cu", "Au", "Cu", "Cu", "Cu", "Au", "Cu", "Au", "Cu", "Cu", "Au", "Cu", "Cu", "Cu", "Cu", "Au", "Cu", "Cu", "Cu", "Cu", "Cu", "Cu", "Au", "Au", "Cu", "Au", "Cu", "Cu", "Si", "Si", "Si", "Si", "Si", "Si", "Si", "Si", "Si", "Si", "Si", "Si", "Si", "Si", "Si", "Si", "Si", "Si", "Si", "Si", "Si", "Si", "Si", "Si", "Si", "Si", "Si", "Si", "Si", "Si", "Si", "Si", "Si", "Si", "Si", "Si", "Si", "Si", "Si", "Si", "Si", "Si", "Si", "Si", "Si", "Si", "Si", "Si", "Si", "Si", "Si", "Si", "Si", "Si", "Si", "Si", "Si", "Si", "Si", "Si", "Si", "Si", "Si", "Si", "Si", "Si", "Si", "Si", "Si", "Si", "Si", "Si", "Si", "Si", "Si", "Si", "Si", "Si", "Si", "Si", "Si", "Si", "Si", "Si", "Si", "Si", "Si", "Si", "Si", "Si", "Si", "Si", "Si", "Si", "Si", "Si", "Si", "Si", "Si", "Si", "Si", "Si", "Si", "Si", "Si", "Si", "Si", "Si", "Si", "Si", "Si", "Si", "Cu", "Cu", "Au", "Cu", "Au", "Au", "Cu", "Cu", "Cu", "Cu", "Cu", "Cu", "Au", "Cu", "Cu", "Cu", "Cu", "Au", "Cu", "Cu", "Cu", "Au", "Cu", "Cu", "Au", "Au", "Cu", "Cu", "Cu", "Cu", "Cu", "Cu", "Cu", "Cu", "Cu", "Cu", "Cu", "Cu", "Cu", "Cu", "Cu", "Cu", "Cu", "Cu", "Au", "Au", "Au", "Au", "Cu", "Cu", "Cu", "Cu", "Cu", "Cu", "Cu", "Cu", "Cu", "Cu", "Cu", "Cu", "Au", "Au", "Au", "Au"], "cartesian_positions_angstrom": [[-6.213, -2.166, -15.871], [-1.874, -1.334, -15.865], [-7.165, 2.874, -15.859], [-4.284, -0.476, -15.852], [-8.17, -3.818, -15.853], [-7.655, -6.321, -15.863], [-6.695, 0.352, -15.855], [-3.33, 6.173, -15.833], [-5.243, 4.51, -15.838], [-4.779, 2.009, -15.861], [-9.097, 1.172, -15.83], [-8.593, -1.303, -15.845], [-5.733, -4.64, -15.828], [-2.837, 3.676, -15.804], [-3.821, -2.974, -15.818], [-2.369, 1.179, -15.8], [-7.159, -4.897, -13.708], [-2.346, 5.068, -13.69], [-8.579, 2.52, -13.68], [-5.746, -0.789, -13.692], [-7.619, -2.488, -13.658], [-4.758, 5.867, -13.636], [-1.421, 0.043, -13.634], [-3.297, -1.528, -13.629], [-4.271, 3.387, -13.627], [-6.29, 1.708, -13.627], [-2.848, 7.555, -13.602], [-6.687, 4.234, -13.596], [-3.84, 0.924, -13.559], [-1.872, 2.544, -13.49], [-5.208, -3.26, -13.304], [-8.15, 0.038, -13.154], [-7.656, 2.172, -11.516], [-1.924, -1.11, -11.508], [-3.815, 2.235, -11.484], [-7.684, -4.413, -11.472], [-5.775, 5.556, -11.468], [-1.906, 5.562, -11.441], [-5.754, -1.116, -11.325], [-9.593, 3.327, -10.698], [-5.761, 3.324, -10.658], [-3.835, 6.671, -10.637], [-3.815, 0.015, -10.623], [-1.906, 3.341, -10.596], [-5.763, -3.344, -10.593], [-7.686, -0.004, -10.566], [-9.607, 3.333, -8.3], [-5.763, 3.329, -8.275], [-3.849, 6.665, -8.262], [-3.828, 0.011, -8.251], [-1.918, 3.334, -8.236], [-5.761, -3.335, -8.23], [-7.698, 0.009, -8.213], [-7.688, 4.43, -7.469], [-1.903, 1.111, -7.464], [-1.933, 7.786, -7.464], [-3.847, 4.445, -7.466], [-5.758, 1.117, -7.463], [-3.838, -2.213, -7.462], [-7.689, -2.221, -7.455], [-7.693, -2.221, -5.104], [-1.923, 7.773, -5.104], [-5.77, 1.11, -5.104], [-7.693, 4.442, -5.104], [-1.923, 1.11, -5.104], [-3.846, 4.442, -5.104], [-3.846, -2.221, -5.104], [-5.77, -1.11, -4.318], [-7.693, 2.221, -4.318], [-3.846, 2.221, -4.318], [-5.77, 5.552, -4.318], [-7.693, -4.442, -4.318], [-1.923, 5.552, -4.318], [-1.923, -1.11, -4.318], [-5.77, -1.11, -1.963], [-7.693, 2.221, -1.963], [-3.846, 2.221, -1.963], [-5.77, 5.552, -1.963], [-7.693, -4.442, -1.963], [-1.923, 5.552, -1.963], [-1.923, -1.11, -1.963], [-3.846, 0.0, -1.178], [-5.77, 3.331, -1.178], [-1.923, 3.331, -1.178], [-3.846, 6.662, -1.178], [-5.77, -3.331, -1.178], [-7.693, 0.0, -1.178], [-1.923, 9.993, -1.178], [-3.846, 0.0, 1.178], [-5.77, 3.331, 1.178], [-1.923, 3.331, 1.178], [-3.846, 6.662, 1.178], [-5.77, -3.331, 1.178], [-7.693, 0.0, 1.178], [-1.923, 9.993, 1.178], [-1.923, 1.11, 1.963], [-3.846, 4.442, 1.963], [-7.693, -2.221, 1.963], [-1.923, 7.773, 1.963], [-3.846, -2.221, 1.963], [-5.77, 1.11, 1.963], [-7.693, 4.442, 1.963], [-1.923, 1.11, 4.318], [-3.846, 4.442, 4.318], [-7.693, -2.221, 4.318], [-1.923, 7.773, 4.318], [-3.846, -2.221, 4.318], [-5.77, 1.11, 4.318], [-7.693, 4.442, 4.318], [-7.693, -4.442, 5.104], [-1.923, 5.552, 5.104], [-5.77, -1.11, 5.104], [-7.693, 2.221, 5.104], [-1.923, -1.11, 5.104], [-3.846, 2.221, 5.104], [-5.77, 5.552, 5.104], [-1.929, -1.109, 7.457], [-5.78, -1.116, 7.462], [-5.783, 5.547, 7.463], [-1.914, 5.539, 7.465], [-7.715, -4.44, 7.464], [-7.695, 2.22, 7.466], [-3.855, 2.234, 7.468], [-3.842, 6.654, 8.211], [-3.857, 0.006, 8.227], [-9.623, 3.33, 8.236], [-5.79, -3.341, 8.248], [-7.692, -0.002, 8.26], [-5.78, 3.335, 8.272], [-1.935, 3.329, 8.298], [-3.854, 6.658, 10.565], [-3.854, 0.007, 10.59], [-1.941, 9.98, 10.598], [-5.801, -3.351, 10.618], [-7.704, -0.011, 10.635], [-5.782, 3.334, 10.655], [-1.948, 3.329, 10.696], [-3.862, -2.222, 11.318], [-1.941, 7.756, 11.439], [-5.763, 1.102, 11.471], [-1.935, 1.076, 11.472], [-7.727, 4.425, 11.485], [-7.692, -2.225, 11.507], [-3.886, 4.485, 11.514], [-3.396, 6.653, 13.166], [-4.416, -0.042, 13.339], [-7.747, -5.847, 13.489], [-5.78, -4.229, 13.55], [-4.857, 2.458, 13.582], [-8.694, -0.865, 13.59], [-5.254, 4.981, 13.63], [-6.323, -1.778, 13.629], [-7.274, 3.301, 13.634], [-8.199, -3.348, 13.636], [-6.786, 0.822, 13.64], [-2.005, -0.81, 13.653], [-3.874, -2.517, 13.684], [-2.963, 4.168, 13.678], [-9.2, 1.621, 13.683], [-2.46, 1.597, 13.701], [-7.25, -4.48, 15.794], [-5.799, -0.329, 15.82], [-8.708, 3.016, 15.804], [-2.45, 5.519, 15.82], [-3.888, 1.339, 15.822], [-2.95, 7.995, 15.842], [-8.215, 0.517, 15.827], [-6.301, 2.18, 15.833], [-6.763, 4.682, 15.859], [-1.964, 3.018, 15.861], [-5.337, -2.827, 15.846], [-1.452, 0.516, 15.848], [-4.849, 6.34, 15.853], [-4.379, 3.816, 15.854], [-7.748, -1.966, 15.861], [-3.408, -1.138, 15.863], [-7.252, -0.595, 18.062], [-4.854, -1.426, 18.074], [-5.332, 1.072, 18.046], [-3.411, 2.734, 18.074], [-1.002, 1.899, 18.063], [-1.485, 4.403, 18.071], [-8.229, 4.399, 18.045], [-5.814, 3.567, 18.077], [-6.296, 6.065, 18.084], [-4.374, 7.73, 18.08], [-1.967, 6.896, 18.054], [-2.449, 9.396, 18.061], [-6.776, -3.094, 18.057], [-2.928, 0.239, 18.064], [-7.739, 1.902, 18.05], [-3.889, 5.23, 18.059], [-8.221, -3.37, 20.272], [-5.818, -4.201, 20.273], [-6.298, -1.706, 20.301], [-4.38, -0.041, 20.286], [-1.972, -0.868, 20.294], [-2.452, 1.624, 20.274], [-9.182, 1.628, 20.267], [-6.777, 0.791, 20.276], [-7.257, 3.293, 20.262], [-5.326, 4.959, 20.302], [-2.936, 4.128, 20.288], [-3.412, 6.624, 20.284], [-7.74, -5.867, 20.288], [-3.89, -2.538, 20.298], [-8.702, -0.875, 20.282], [-4.854, 2.459, 20.29]]}, "structure_relaxed_in_r2scan": {"lattice_angstrom": [[-1.923, 9.993, 0.0], [-7.693, -6.662, 0.0], [-2.053, 2.632, 38.378]], "species": ["Cu", "Cu", "Cu", "Cu", "Cu", "Au", "Cu", "Cu", "Cu", "Au", "Cu", "Au", "Cu", "Cu", "Au", "Cu", "Cu", "Cu", "Cu", "Au", "Cu", "Cu", "Cu", "Cu", "Cu", "Cu", "Au", "Au", "Cu", "Au", "Cu", "Cu", "Si", "Si", "Si", "Si", "Si", "Si", "Si", "Si", "Si", "Si", "Si", "Si", "Si", "Si", "Si", "Si", "Si", "Si", "Si", "Si", "Si", "Si", "Si", "Si", "Si", "Si", "Si", "Si", "Si", "Si", "Si", "Si", "Si", "Si", "Si", "Si", "Si", "Si", "Si", "Si", "Si", "Si", "Si", "Si", "Si", "Si", "Si", "Si", "Si", "Si", "Si", "Si", "Si", "Si", "Si", "Si", "Si", "Si", "Si", "Si", "Si", "Si", "Si", "Si", "Si", "Si", "Si", "Si", "Si", "Si", "Si", "Si", "Si", "Si", "Si", "Si", "Si", "Si", "Si", "Si", "Si", "Si", "Si", "Si", "Si", "Si", "Si", "Si", "Si", "Si", "Si", "Si", "Si", "Si", "Si", "Si", "Si", "Si", "Si", "Si", "Si", "Si", "Si", "Si", "Si", "Si", "Si", "Si", "Si", "Si", "Si", "Si", "Cu", "Cu", "Au", "Cu", "Au", "Au", "Cu", "Cu", "Cu", "Cu", "Cu", "Cu", "Au", "Cu", "Cu", "Cu", "Cu", "Au", "Cu", "Cu", "Cu", "Au", "Cu", "Cu", "Au", "Au", "Cu", "Cu", "Cu", "Cu", "Cu", "Cu", "Cu", "Cu", "Cu", "Cu", "Cu", "Cu", "Cu", "Cu", "Cu", "Cu", "Cu", "Cu", "Au", "Au", "Au", "Au", "Cu", "Cu", "Cu", "Cu", "Cu", "Cu", "Cu", "Cu", "Cu", "Cu", "Cu", "Cu", "Au", "Au", "Au", "Au"], "cartesian_positions_angstrom": [[-6.204, -2.174, -15.897], [-1.869, -1.338, -15.883], [-7.16, 2.877, -15.886], [-4.271, -0.477, -15.87], [-8.166, -3.82, -15.875], [-7.652, -6.325, -15.86], [-6.689, 0.345, -15.881], [-3.325, 6.167, -15.849], [-5.232, 4.505, -15.853], [-4.78, 2.008, -15.863], [-9.083, 1.169, -15.863], [-8.586, -1.308, -15.85], [-5.739, -4.634, -15.854], [-2.831, 3.673, -15.81], [-3.812, -2.979, -15.817], [-2.37, 1.172, -15.811], [-7.157, -4.922, -13.706], [-2.334, 5.06, -13.686], [-8.566, 2.508, -13.699], [-5.739, -0.809, -13.71], [-7.608, -2.508, -13.695], [-4.753, 5.855, -13.636], [-1.424, 0.025, -13.654], [-3.288, -1.556, -13.638], [-4.252, 3.362, -13.642], [-6.286, 1.686, -13.654], [-2.83, 7.542, -13.623], [-6.674, 4.218, -13.615], [-3.841, 0.914, -13.552], [-1.857, 2.532, -13.483], [-5.194, -3.279, -13.353], [-8.136, 0.01, -13.155], [-7.68, 2.192, -11.505], [-1.944, -1.106, -11.505], [-3.826, 2.249, -11.469], [-7.721, -4.405, -11.454], [-5.801, 5.553, -11.457], [-1.947, 5.573, -11.412], [-5.779, -1.088, -11.321], [-9.617, 3.334, -10.684], [-5.778, 3.326, -10.632], [-3.868, 6.684, -10.61], [-3.829, 0.03, -10.612], [-1.93, 3.35, -10.567], [-5.786, -3.327, -10.6], [-7.716, 0.013, -10.557], [-9.616, 3.335, -8.293], [-5.771, 3.328, -8.259], [-3.862, 6.666, -8.245], [-3.836, 0.009, -8.246], [-1.928, 3.337, -8.215], [-5.775, -3.333, -8.233], [-7.706, 0.013, -8.206], [-7.697, 4.433, -7.469], [-1.912, 1.109, -7.461], [-1.942, 7.789, -7.462], [-3.857, 4.446, -7.458], [-5.763, 1.115, -7.461], [-3.851, -2.213, -7.46], [-7.696, -2.217, -7.454], [-7.693, -2.221, -5.104], [-1.923, 7.773, -5.104], [-5.77, 1.11, -5.104], [-7.693, 4.442, -5.104], [-1.923, 1.11, -5.104], [-3.846, 4.442, -5.104], [-3.846, -2.221, -5.104], [-5.77, -1.11, -4.318], [-7.693, 2.221, -4.318], [-3.846, 2.221, -4.318], [-5.77, 5.552, -4.318], [-7.693, -4.442, -4.318], [-1.923, 5.552, -4.318], [-1.923, -1.11, -4.318], [-5.77, -1.11, -1.963], [-7.693, 2.221, -1.963], [-3.846, 2.221, -1.963], [-5.77, 5.552, -1.963], [-7.693, -4.442, -1.963], [-1.923, 5.552, -1.963], [-1.923, -1.11, -1.963], [-3.846, 0.0, -1.178], [-5.77, 3.331, -1.178], [-1.923, 3.331, -1.178], [-3.846, 6.662, -1.178], [-5.77, -3.331, -1.178], [-7.693, 0.0, -1.178], [-1.923, 9.993, -1.178], [-3.846, 0.0, 1.178], [-5.77, 3.331, 1.178], [-1.923, 3.331, 1.178], [-3.846, 6.662, 1.178], [-5.77, -3.331, 1.178], [-7.693, 0.0, 1.178], [-1.923, 9.993, 1.178], [-1.923, 1.11, 1.963], [-3.846, 4.442, 1.963], [-7.693, -2.221, 1.963], [-1.923, 7.773, 1.963], [-3.846, -2.221, 1.963], [-5.77, 1.11, 1.963], [-7.693, 4.442, 1.963], [-1.923, 1.11, 4.318], [-3.846, 4.442, 4.318], [-7.693, -2.221, 4.318], [-1.923, 7.773, 4.318], [-3.846, -2.221, 4.318], [-5.77, 1.11, 4.318], [-7.693, 4.442, 4.318], [-7.693, -4.442, 5.104], [-1.923, 5.552, 5.104], [-5.77, -1.11, 5.104], [-7.693, 2.221, 5.104], [-1.923, -1.11, 5.104], [-3.846, 2.221, 5.104], [-5.77, 5.552, 5.104], [-1.925, -1.113, 7.454], [-5.768, -1.118, 7.46], [-5.78, 5.547, 7.46], [-1.908, 5.537, 7.462], [-7.708, -4.44, 7.461], [-7.687, 2.217, 7.458], [-3.845, 2.231, 7.468], [-3.837, 6.65, 8.206], [-3.845, 0.004, 8.233], [-9.616, 3.325, 8.216], [-5.784, -3.34, 8.244], [-7.68, -0.004, 8.245], [-5.772, 3.334, 8.258], [-1.926, 3.328, 8.294], [-3.828, 6.647, 10.558], [-3.836, -0.005, 10.599], [-1.923, 9.973, 10.569], [-5.792, -3.362, 10.61], [-7.675, -0.022, 10.609], [-5.768, 3.333, 10.63], [-1.928, 3.326, 10.685], [-3.841, -2.244, 11.315], [-1.904, 7.749, 11.412], [-5.743, 1.108, 11.457], [-1.901, 1.071, 11.457], [-7.719, 4.413, 11.467], [-7.676, -2.225, 11.503], [-3.867, 4.468, 11.502], [-3.406, 6.686, 13.17], [-4.428, -0.019, 13.379], [-7.762, -5.831, 13.485], [-5.779, -4.213, 13.537], [-4.868, 2.48, 13.602], [-8.711, -0.847, 13.611], [-5.256, 5.008, 13.651], [-6.331, -1.744, 13.638], [-7.291, 3.331, 13.643], [-8.194, -3.323, 13.654], [-6.789, 0.841, 13.638], [-2.014, -0.789, 13.683], [-3.881, -2.492, 13.705], [-2.975, 4.185, 13.696], [-9.207, 1.635, 13.679], [-2.463, 1.624, 13.703], [-7.245, -4.465, 15.807], [-5.805, -0.315, 15.818], [-8.707, 3.026, 15.808], [-2.457, 5.531, 15.852], [-3.878, 1.341, 15.847], [-2.953, 8.009, 15.842], [-8.214, 0.532, 15.843], [-6.305, 2.195, 15.844], [-6.758, 4.693, 15.855], [-1.963, 3.03, 15.855], [-5.344, -2.817, 15.864], [-1.449, 0.527, 15.867], [-4.848, 6.355, 15.875], [-4.379, 3.822, 15.881], [-7.748, -1.954, 15.877], [-3.412, -1.119, 15.888], [-7.25, -0.595, 18.086], [-4.863, -1.428, 18.083], [-5.342, 1.074, 18.042], [-3.411, 2.734, 18.085], [-1.012, 1.898, 18.056], [-1.494, 4.399, 18.069], [-8.238, 4.397, 18.036], [-5.828, 3.57, 18.101], [-6.301, 6.06, 18.096], [-4.388, 7.728, 18.084], [-1.974, 6.897, 18.054], [-2.462, 9.384, 18.084], [-6.786, -3.093, 18.077], [-2.933, 0.238, 18.094], [-7.748, 1.902, 18.059], [-3.9, 5.226, 18.086], [-8.246, -3.387, 20.287], [-5.828, -4.222, 20.268], [-6.314, -1.726, 20.329], [-4.407, -0.058, 20.287], [-1.99, -0.887, 20.312], [-2.47, 1.61, 20.298], [-9.192, 1.613, 20.286], [-6.793, 0.775, 20.29], [-7.278, 3.281, 20.272], [-5.341, 4.944, 20.336], [-2.952, 4.111, 20.315], [-3.425, 6.62, 20.284], [-7.757, -5.879, 20.285], [-3.908, -2.555, 20.312], [-8.724, -0.891, 20.274], [-4.871, 2.441, 20.293]]}}, {"contact_face": "(111)", "contact_strains_percent": [-3.6, -3.6], "area_angstrom2": 89.7, "formula": "Au23Cu72Si113", "electron_barrier_eV": 0.78, "hole_barrier_eV": 0.33, "interface_energy_J_per_m2": 0.66, "k_mesh": [4, 4, 1], "largest_force_eV_per_angstrom": 0.046, "relaxation_settled": true, "thickest_mixed_layer_angstrom": 0.5, "contact_atoms": 95, "contact_atoms_over_3.6_angstrom_from_the_semiconductors": 59, "structure_from_the_learned_potential": {"lattice_angstrom": [[-1.923, 9.993, 0.0], [-7.693, -6.662, 0.0], [-0.734, -0.78, 38.352]], "species": ["Au", "Cu", "Cu", "Cu", "Cu", "Au", "Cu", "Cu", "Au", "Cu", "Cu", "Au", "Cu", "Cu", "Cu", "Cu", "Si", "Cu", "Cu", "Au", "Cu", "Cu", "Cu", "Cu", "Cu", "Cu", "Au", "Cu", "Cu", "Au", "Cu", "Cu", "Si", "Si", "Si", "Si", "Si", "Si", "Si", "Si", "Si", "Si", "Si", "Si", "Si", "Si", "Si", "Si", "Si", "Si", "Si", "Si", "Si", "Si", "Si", "Si", "Si", "Si", "Si", "Si", "Si", "Si", "Si", "Si", "Si", "Si", "Si", "Si", "Si", "Si", "Si", "Si", "Si", "Si", "Si", "Si", "Si", "Si", "Si", "Si", "Si", "Si", "Si", "Si", "Si", "Si", "Si", "Si", "Si", "Si", "Si", "Si", "Si", "Si", "Si", "Si", "Si", "Si", "Si", "Si", "Si", "Si", "Si", "Si", "Si", "Si", "Si", "Si", "Si", "Si", "Si", "Si", "Si", "Si", "Si", "Si", "Si", "Si", "Si", "Si", "Si", "Si", "Si", "Si", "Si", "Si", "Si", "Si", "Si", "Si", "Si", "Si", "Si", "Si", "Si", "Si", "Si", "Si", "Si", "Si", "Si", "Si", "Si", "Si", "Cu", "Cu", "Au", "Cu", "Au", "Au", "Cu", "Cu", "Cu", "Cu", "Cu", "Cu", "Cu", "Au", "Cu", "Cu", "Au", "Cu", "Cu", "Cu", "Cu", "Au", "Cu", "Cu", "Au", "Cu", "Au", "Cu", "Cu", "Cu", "Cu", "Cu", "Cu", "Cu", "Cu", "Cu", "Cu", "Cu", "Cu", "Cu", "Cu", "Cu", "Cu", "Cu", "Au", "Au", "Au", "Au", "Cu", "Cu", "Cu", "Cu", "Cu", "Cu", "Cu", "Cu", "Cu", "Cu", "Cu", "Cu", "Au", "Au", "Au", "Au"], "cartesian_positions_angstrom": [[-7.961, 4.293, -15.902], [-1.234, 4.275, -15.863], [-1.735, 6.778, -15.859], [-5.554, 3.443, -15.844], [-6.066, 5.973, -15.836], [-4.129, 7.601, -15.845], [-7.506, 1.781, -15.833], [-2.22, 9.295, -15.819], [-3.134, 2.626, -15.834], [-3.659, 5.107, -15.829], [-5.076, 0.95, -15.815], [-7.033, -0.701, -15.844], [-6.518, -3.208, -15.822], [-4.605, -1.546, -15.81], [-2.67, 0.122, -15.777], [-0.777, 1.772, -15.781], [-8.515, 2.853, -13.773], [-5.562, -0.457, -13.692], [-7.508, -2.203, -13.679], [-2.182, 5.373, -13.679], [-7.073, -4.702, -13.673], [-6.509, 4.566, -13.645], [-3.6, 1.204, -13.644], [-3.111, -1.21, -13.624], [-2.682, 7.962, -13.611], [-1.222, 0.348, -13.631], [-6.077, 2.05, -13.603], [-4.106, 3.678, -13.574], [-4.61, 6.166, -13.586], [-5.077, -2.934, -13.501], [-8.014, 0.415, -13.323], [-1.7, 2.776, -13.22], [-1.892, -1.106, -11.539], [-3.782, 2.249, -11.512], [-5.771, 5.572, -11.504], [-5.756, -1.122, -11.466], [-7.707, -4.442, -11.446], [-7.687, 2.209, -11.426], [-1.914, 5.559, -11.321], [-3.818, 0.006, -10.678], [-5.732, 3.34, -10.68], [-3.854, 6.691, -10.628], [-1.933, 9.998, -10.618], [-5.772, -3.334, -10.615], [-7.663, -0.013, -10.596], [-1.906, 3.333, -10.561], [-3.838, 0.006, -8.288], [-5.761, 3.341, -8.286], [-9.612, 3.329, -8.252], [-3.855, 6.673, -8.255], [-5.763, -3.33, -8.248], [-7.681, 0.009, -8.229], [-1.917, 3.324, -8.21], [-5.751, 1.124, -7.471], [-7.685, 4.44, -7.468], [-3.848, 4.449, -7.465], [-3.847, -2.207, -7.464], [-1.925, 7.774, -7.462], [-1.922, 1.099, -7.457], [-7.682, -2.219, -7.457], [-7.693, -2.221, -5.104], [-1.923, 7.773, -5.104], [-5.77, 1.11, -5.104], [-7.693, 4.442, -5.104], [-1.923, 1.11, -5.104], [-3.846, 4.442, -5.104], [-3.846, -2.221, -5.104], [-5.77, -1.11, -4.318], [-7.693, 2.221, -4.318], [-3.846, 2.221, -4.318], [-5.77, 5.552, -4.318], [-7.693, -4.442, -4.318], [-1.923, 5.552, -4.318], [-1.923, -1.11, -4.318], [-5.77, -1.11, -1.963], [-7.693, 2.221, -1.963], [-3.846, 2.221, -1.963], [-5.77, 5.552, -1.963], [-7.693, -4.442, -1.963], [-1.923, 5.552, -1.963], [-1.923, -1.11, -1.963], [-3.846, 0.0, -1.178], [-5.77, 3.331, -1.178], [-1.923, 3.331, -1.178], [-3.846, 6.662, -1.178], [-5.77, -3.331, -1.178], [-7.693, 0.0, -1.178], [-1.923, 9.993, -1.178], [-3.846, 0.0, 1.178], [-5.77, 3.331, 1.178], [-1.923, 3.331, 1.178], [-3.846, 6.662, 1.178], [-5.77, -3.331, 1.178], [-7.693, 0.0, 1.178], [-1.923, 9.993, 1.178], [-1.923, 1.11, 1.963], [-3.846, 4.442, 1.963], [-7.693, -2.221, 1.963], [-1.923, 7.773, 1.963], [-3.846, -2.221, 1.963], [-5.77, 1.11, 1.963], [-7.693, 4.442, 1.963], [-1.923, 1.11, 4.318], [-3.846, 4.442, 4.318], [-7.693, -2.221, 4.318], [-1.923, 7.773, 4.318], [-3.846, -2.221, 4.318], [-5.77, 1.11, 4.318], [-7.693, 4.442, 4.318], [-7.693, -4.442, 5.104], [-1.923, 5.552, 5.104], [-5.77, -1.11, 5.104], [-7.693, 2.221, 5.104], [-1.923, -1.11, 5.104], [-3.846, 2.221, 5.104], [-5.77, 5.552, 5.104], [-7.698, 2.224, 7.456], [-5.76, -1.119, 7.46], [-1.941, 5.547, 7.465], [-1.935, -1.117, 7.464], [-5.789, 5.552, 7.463], [-3.847, 2.222, 7.466], [-7.705, -4.43, 7.468], [-7.69, -0.007, 8.204], [-0.011, 0.004, 8.228], [-5.775, 3.33, 8.239], [-3.87, 6.653, 8.258], [-3.846, 0.002, 8.262], [-5.782, -3.331, 8.279], [-1.934, 3.335, 8.28], [-7.706, 0.0, 10.552], [-7.695, -6.649, 10.592], [-5.788, 3.316, 10.602], [-3.883, 6.644, 10.635], [-3.861, -0.01, 10.639], [-5.792, -3.324, 10.665], [-1.934, 3.334, 10.666], [-1.941, 7.776, 11.327], [-5.797, 1.093, 11.448], [-7.696, 4.429, 11.457], [-1.919, 1.095, 11.479], [-7.722, -2.18, 11.499], [-3.877, 4.42, 11.502], [-3.86, -2.222, 11.508], [-7.253, -0.147, 13.095], [-0.532, -0.147, 13.264], [-5.814, 4.055, 13.497], [-1.45, 4.863, 13.583], [-4.849, -0.949, 13.614], [-1.008, 2.34, 13.606], [-2.454, -1.817, 13.61], [-3.838, 5.662, 13.613], [-4.39, -3.437, 13.622], [-3.404, 3.244, 13.645], [-7.721, 2.366, 13.657], [-6.788, -2.626, 13.65], [-2.89, 0.674, 13.667], [-1.943, 7.38, 13.685], [-6.277, -5.114, 13.691], [-5.414, 1.511, 13.718], [-7.737, -1.468, 15.842], [-6.784, 5.159, 15.821], [-7.266, -3.988, 15.824], [-2.957, 8.503, 15.834], [-5.343, -2.343, 15.836], [-8.74, 3.49, 15.844], [-1.969, 3.505, 15.83], [-4.406, 4.317, 15.835], [-3.9, 1.83, 15.856], [-6.309, 2.683, 15.836], [-4.848, 6.812, 15.864], [-3.418, -0.672, 15.856], [-5.807, 0.147, 15.854], [-2.449, 5.992, 15.844], [-8.213, 1.007, 15.865], [-1.496, 1.012, 15.87], [-9.188, 2.109, 18.072], [-7.265, 3.777, 18.051], [-7.748, -5.379, 18.064], [-5.346, 5.436, 18.07], [-3.419, 7.108, 18.084], [-3.901, -2.052, 18.073], [-8.225, -2.884, 18.061], [-6.3, -1.221, 18.075], [-8.704, -0.386, 18.073], [-4.374, 0.448, 18.094], [-2.456, 2.113, 18.078], [-4.861, 2.946, 18.073], [-6.774, 1.278, 18.067], [-2.938, 4.608, 18.053], [-5.823, -3.718, 18.063], [-1.976, -0.389, 18.074], [-7.258, -0.099, 20.303], [-5.337, 1.559, 20.305], [-7.739, 2.39, 20.264], [-3.415, 3.225, 20.285], [-1.493, 4.889, 20.272], [-3.9, 5.724, 20.276], [-6.301, -5.1, 20.272], [-4.384, -3.435, 20.29], [-6.782, -2.602, 20.297], [-2.455, -1.768, 20.308], [-0.538, -0.109, 20.28], [-2.93, 0.721, 20.308], [-4.857, -0.94, 20.309], [-1.008, 2.388, 20.295], [-5.821, 4.06, 20.293], [-1.973, 7.388, 20.291]]}, "structure_relaxed_in_r2scan": {"lattice_angstrom": [[-1.923, 9.993, 0.0], [-7.693, -6.662, 0.0], [-0.776, -0.732, 38.37]], "species": ["Au", "Cu", "Cu", "Cu", "Cu", "Au", "Cu", "Cu", "Au", "Cu", "Cu", "Au", "Cu", "Cu", "Cu", "Cu", "Si", "Cu", "Cu", "Au", "Cu", "Cu", "Cu", "Cu", "Cu", "Cu", "Au", "Cu", "Cu", "Au", "Cu", "Cu", "Si", "Si", "Si", "Si", "Si", "Si", "Si", "Si", "Si", "Si", "Si", "Si", "Si", "Si", "Si", "Si", "Si", "Si", "Si", "Si", "Si", "Si", "Si", "Si", "Si", "Si", "Si", "Si", "Si", "Si", "Si", "Si", "Si", "Si", "Si", "Si", "Si", "Si", "Si", "Si", "Si", "Si", "Si", "Si", "Si", "Si", "Si", "Si", "Si", "Si", "Si", "Si", "Si", "Si", "Si", "Si", "Si", "Si", "Si", "Si", "Si", "Si", "Si", "Si", "Si", "Si", "Si", "Si", "Si", "Si", "Si", "Si", "Si", "Si", "Si", "Si", "Si", "Si", "Si", "Si", "Si", "Si", "Si", "Si", "Si", "Si", "Si", "Si", "Si", "Si", "Si", "Si", "Si", "Si", "Si", "Si", "Si", "Si", "Si", "Si", "Si", "Si", "Si", "Si", "Si", "Si", "Si", "Si", "Si", "Si", "Si", "Si", "Cu", "Cu", "Au", "Cu", "Au", "Au", "Cu", "Cu", "Cu", "Cu", "Cu", "Cu", "Cu", "Au", "Cu", "Cu", "Au", "Cu", "Cu", "Cu", "Cu", "Au", "Cu", "Cu", "Au", "Cu", "Au", "Cu", "Cu", "Cu", "Cu", "Cu", "Cu", "Cu", "Cu", "Cu", "Cu", "Cu", "Cu", "Cu", "Cu", "Cu", "Cu", "Cu", "Au", "Au", "Au", "Au", "Cu", "Cu", "Cu", "Cu", "Cu", "Cu", "Cu", "Cu", "Cu", "Cu", "Cu", "Cu", "Au", "Au", "Au", "Au"], "cartesian_positions_angstrom": [[-7.951, 4.277, -15.872], [-1.218, 4.27, -15.88], [-1.717, 6.777, -15.871], [-5.539, 3.436, -15.848], [-6.052, 5.968, -15.86], [-4.116, 7.584, -15.857], [-7.478, 1.768, -15.852], [-2.205, 9.286, -15.83], [-3.117, 2.618, -15.827], [-3.643, 5.094, -15.85], [-5.049, 0.929, -15.843], [-7.018, -0.712, -15.866], [-6.507, -3.22, -15.822], [-4.586, -1.547, -15.822], [-2.655, 0.115, -15.789], [-0.767, 1.761, -15.806], [-8.5, 2.861, -13.747], [-5.554, -0.447, -13.699], [-7.485, -2.163, -13.675], [-2.174, 5.388, -13.694], [-7.065, -4.68, -13.667], [-6.494, 4.588, -13.656], [-3.59, 1.218, -13.642], [-3.094, -1.206, -13.654], [-2.679, 7.979, -13.632], [-1.219, 0.372, -13.632], [-6.06, 2.058, -13.618], [-4.082, 3.674, -13.588], [-4.604, 6.175, -13.598], [-5.065, -2.924, -13.499], [-8.001, 0.424, -13.381], [-1.683, 2.799, -13.286], [-1.916, -1.1, -11.535], [-3.815, 2.243, -11.496], [-5.8, 5.578, -11.488], [-5.762, -1.123, -11.456], [-7.73, -4.446, -11.434], [-7.704, 2.229, -11.423], [-1.944, 5.548, -11.315], [-3.83, 0.008, -10.655], [-5.748, 3.348, -10.646], [-3.876, 6.697, -10.619], [-1.961, 9.999, -10.596], [-5.793, -3.33, -10.592], [-7.685, -0.01, -10.607], [-1.93, 3.32, -10.555], [-3.846, 0.002, -8.278], [-5.771, 3.337, -8.264], [-9.62, 3.327, -8.24], [-3.865, 6.671, -8.251], [-5.777, -3.334, -8.231], [-7.69, 0.012, -8.237], [-1.925, 3.322, -8.205], [-5.758, 1.117, -7.468], [-7.694, 4.438, -7.461], [-3.854, 4.448, -7.464], [-3.856, -2.21, -7.461], [-1.933, 7.771, -7.463], [-1.93, 1.098, -7.454], [-7.692, -2.216, -7.457], [-7.693, -2.221, -5.104], [-1.923, 7.773, -5.104], [-5.77, 1.11, -5.104], [-7.693, 4.442, -5.104], [-1.923, 1.11, -5.104], [-3.846, 4.442, -5.104], [-3.846, -2.221, -5.104], [-5.77, -1.11, -4.318], [-7.693, 2.221, -4.318], [-3.846, 2.221, -4.318], [-5.77, 5.552, -4.318], [-7.693, -4.442, -4.318], [-1.923, 5.552, -4.318], [-1.923, -1.11, -4.318], [-5.77, -1.11, -1.963], [-7.693, 2.221, -1.963], [-3.846, 2.221, -1.963], [-5.77, 5.552, -1.963], [-7.693, -4.442, -1.963], [-1.923, 5.552, -1.963], [-1.923, -1.11, -1.963], [-3.846, 0.0, -1.178], [-5.77, 3.331, -1.178], [-1.923, 3.331, -1.178], [-3.846, 6.662, -1.178], [-5.77, -3.331, -1.178], [-7.693, 0.0, -1.178], [-1.923, 9.993, -1.178], [-3.846, 0.0, 1.178], [-5.77, 3.331, 1.178], [-1.923, 3.331, 1.178], [-3.846, 6.662, 1.178], [-5.77, -3.331, 1.178], [-7.693, 0.0, 1.178], [-1.923, 9.993, 1.178], [-1.923, 1.11, 1.963], [-3.846, 4.442, 1.963], [-7.693, -2.221, 1.963], [-1.923, 7.773, 1.963], [-3.846, -2.221, 1.963], [-5.77, 1.11, 1.963], [-7.693, 4.442, 1.963], [-1.923, 1.11, 4.318], [-3.846, 4.442, 4.318], [-7.693, -2.221, 4.318], [-1.923, 7.773, 4.318], [-3.846, -2.221, 4.318], [-5.77, 1.11, 4.318], [-7.693, 4.442, 4.318], [-7.693, -4.442, 5.104], [-1.923, 5.552, 5.104], [-5.77, -1.11, 5.104], [-7.693, 2.221, 5.104], [-1.923, -1.11, 5.104], [-3.846, 2.221, 5.104], [-5.77, 5.552, 5.104], [-7.692, 2.226, 7.454], [-5.751, -1.118, 7.458], [-1.932, 5.551, 7.462], [-1.925, -1.115, 7.466], [-5.779, 5.554, 7.46], [-3.84, 2.22, 7.456], [-7.696, -4.43, 7.467], [-7.679, -0.005, 8.198], [0.002, 0.005, 8.238], [-5.763, 3.329, 8.224], [-3.859, 6.656, 8.255], [-3.836, 0.006, 8.256], [-5.771, -3.329, 8.272], [-1.929, 3.335, 8.261], [-7.681, -0.008, 10.545], [-7.671, -6.654, 10.607], [-5.762, 3.321, 10.582], [-3.869, 6.641, 10.625], [-3.837, -0.013, 10.626], [-5.768, -3.319, 10.646], [-1.921, 3.333, 10.635], [-1.915, 7.759, 11.323], [-5.773, 1.096, 11.426], [-7.655, 4.443, 11.443], [-1.892, 1.104, 11.472], [-7.704, -2.195, 11.473], [-3.856, 4.422, 11.493], [-3.842, -2.217, 11.499], [-7.253, -0.145, 13.118], [-0.542, -0.157, 13.334], [-5.813, 4.032, 13.489], [-1.439, 4.857, 13.581], [-4.858, -0.973, 13.637], [-1.009, 2.322, 13.621], [-2.462, -1.832, 13.625], [-3.834, 5.644, 13.626], [-4.379, -3.458, 13.622], [-3.406, 3.232, 13.655], [-7.719, 2.352, 13.676], [-6.796, -2.644, 13.647], [-2.901, 0.668, 13.673], [-1.937, 7.377, 13.702], [-6.271, -5.133, 13.699], [-5.396, 1.491, 13.719], [-7.744, -1.472, 15.832], [-6.795, 5.157, 15.843], [-7.27, -3.996, 15.843], [-2.971, 8.498, 15.853], [-5.356, -2.358, 15.863], [-8.75, 3.481, 15.846], [-1.977, 3.5, 15.841], [-4.419, 4.31, 15.838], [-3.909, 1.827, 15.86], [-6.317, 2.68, 15.843], [-4.858, 6.8, 15.859], [-3.422, -0.677, 15.885], [-5.816, 0.139, 15.866], [-2.457, 5.987, 15.849], [-8.219, 1.0, 15.898], [-1.505, 1.0, 15.892], [-9.198, 2.109, 18.075], [-7.278, 3.781, 18.047], [-7.757, -5.376, 18.073], [-5.353, 5.436, 18.073], [-3.424, 7.113, 18.091], [-3.905, -2.055, 18.061], [-8.227, -2.876, 18.06], [-6.31, -1.219, 18.073], [-8.713, -0.382, 18.086], [-4.387, 0.454, 18.092], [-2.461, 2.115, 18.083], [-4.864, 2.946, 18.089], [-6.779, 1.286, 18.077], [-2.947, 4.613, 18.045], [-5.832, -3.718, 18.093], [-1.984, -0.386, 18.102], [-7.271, -0.084, 20.293], [-5.348, 1.574, 20.336], [-7.757, 2.406, 20.282], [-3.429, 3.243, 20.284], [-1.514, 4.904, 20.272], [-3.912, 5.738, 20.271], [-6.314, -5.088, 20.3], [-4.391, -3.42, 20.288], [-6.791, -2.59, 20.319], [-2.472, -1.755, 20.328], [-0.544, -0.09, 20.292], [-2.95, 0.738, 20.317], [-4.87, -0.927, 20.292], [-1.024, 2.406, 20.301], [-5.838, 4.072, 20.294], [-1.99, 7.405, 20.308]]}}], "run_times": ["structure search with the learned potential PET-MAD, 2 runs (208 atoms): 739 to 1,202 s each on 16 vCPUs (AMD EPYC, Intel Xeon).", "r²SCAN relaxation in our DFT code, 2 runs (208 atoms): 287 to 316 s each on 16 vCPUs (AMD EPYC, Intel Xeon).", "r²SCAN single point in our DFT code (208 atoms): 1,180 s on 60 vCPUs (Intel Xeon).", "r²SCAN single point in our DFT code (208 atoms): 261 s on 60 vCPUs (AMD EPYC)."]}